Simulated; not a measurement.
{"formula": "RbAgPuTe2S", "space_group": "P2_1/m", "property": "relaxed structure and formation energy", "method": {"name": "r²SCAN+rVV10", "program": "dft", "known_error": "On compounds of Pa to Cm in our tests, with or without rVV10, it missed over 50 measured formation enthalpies by 0.07 to 0.08 eV per atom and 147 volumes by 2.2% on average."}, "notes": ["A learned potential took the relaxation's first steps, and DFT finished it. No distortion of lower symmetry was looked for, except any that an order of spins or orbitals brings, so the crystal may be unstable against one.", "The values with spin–orbit coupling rest on a further run, with no atom moved and the spins started along c. All the others leave it out. With Pa to Cm we haven't tested the coupling's effect on the formation energy against measurement, and it can differ much between functionals and between programs.", "The hull is built from a list of measured and predicted phases of these elements, in the same method. Most of those were relaxed by a learned potential and then loosely by DFT, which in a few left the potential's cell as it was.", "In our tests the cohesive energies of 22 transition metals missed by 0.4 eV per atom on average, and a compound carries its elements' errors in proportion.", "In our tests the cohesive energies of Th to Cm missed by up to 1 eV per atom.", "The density takes Pu's mass number as 244.", "The states at the Fermi level are averaged over about 0.1 eV.", "A label such as Te1 counts that element's sites, in the structure's order.", "Our list of phases has no other structure of this formula, so none was compared.", "A partly filled 5f shell has several states in r²SCAN, and a calculation can end in one that is up to 0.1 eV per atom above the lowest, with another gap and another ranking of the magnetic orders. In our tests, r²SCAN's volumes for metals with moments on plutonium ran from 6% too small to 10% too large.", "The moments on plutonium are the spins alone, without the orbital moment, which opposes the spin and is usually as large or larger. The real moments on plutonium, and their order, may be quite different, and in many such metals they vanish. With five 5f electrons plutonium's real moment is about 1 μB at most, and with six it is zero, so a larger spin here doesn't mean a larger real moment.", "Plutonium has no stable isotope, so this crystal is radioactive.", "DFT can miss strong correlation in the 5f bands of plutonium, so the real states at the Fermi level may be quite different.", "r²SCAN+rVV10 can give a metal moments that are too large, or that the real one lacks, and can choose the wrong order."], "caution": "Some of these results are doubtful; see the notes after them.", "structure": {"cell": {"a": 8.958, "b": 4.239, "c": 10.544, "beta": 110.3}, "sites": [["Rb", "2e", 0.2364, 0.25, 0.2398], ["Ag", "2e", 0.4225, 0.25, 0.9038], ["Pu", "2e", 0.8299, 0.25, 0.3568], ["Te", "2e", 0.4121, 0.25, 0.6335], ["Te", "2e", 0.7605, 0.25, 0.0487], ["S", "2e", 0.971, 0.25, 0.6304]], "relaxed_in": "r²SCAN+rVV10", "before_relaxation": {"source": "a calculated one from the Open Quantum Materials Database", "space_group": "P2_1/m", "cell": {"a": 9.025, "b": 4.256, "c": 10.676, "beta": 110.24}, "sites": [["Rb", "2e", 0.2349, 0.25, 0.2348], ["Ag", "2e", 0.4265, 0.25, 0.8977], ["Pu", "2e", 0.8329, 0.25, 0.3616], ["Te", "2e", 0.4077, 0.25, 0.6292], ["Te", "2e", 0.7586, 0.25, 0.0567], ["S", "2e", 0.9753, 0.25, 0.6277]]}}, "values": {"formation_energy_eV_per_atom": -1.166, "energy_above_hull_meV_per_atom": 38, "cohesive_energy_eV_per_atom": 3.8, "band_gap_eV": 0.0, "states_at_fermi_level_per_eV_per_atom": 0.55, "unenhanced_sommerfeld_coefficient_mJ_per_K2_per_mol_of_atoms": 1.29, "density_g_per_cm3": 6.41, "volume_Å3_per_atom": 31.3, "magnetic_order": "antiferromagnetic", "kind_of_order_is_decided_in_this_method": false, "net_moment_μB_per_formula_unit": 0.0, "formation_energy_with_spin_orbit_eV_per_atom": -1.174, "band_gap_with_spin_orbit_eV": 0.0, "states_at_fermi_level_with_spin_orbit_per_eV_per_atom": 0.59, "dimensions_of_bonding": 3, "is_polar": false, "nearest_neighbours_Å": {"Pu–S": 2.72, "Ag–Te": 2.82, "Rb–S": 3.4}, "neighbours": {"Rb": "2 S at 3.40 Å and 6 Te at 3.64 to 4.03 Å", "Ag": "4 Te (1 at 2.82, 2 at 2.83 and 1 at 2.88 Å) and 2 Ag at 2.93 Å [AgTe₄ tetrahedron, angles 97 to 118°]", "Pu": "3 S (1 at 2.72 and 2 at 2.74 Å) and 3 Te (2 at 3.06 and 1 at 3.09 Å) [PuS₃Te₃ octahedron, angles 84 to 101°]", "Te1": "1 Ag at 2.82 Å, 2 Pu at 3.06 Å and 3 Rb (2 at 3.64 and 1 at 3.90 Å)", "Te2": "3 Ag (2 at 2.83 and 1 at 2.88 Å), 1 Pu at 3.09 Å and 3 Rb (2 at 3.72 and 1 at 4.03 Å)", "S": "3 Pu (1 at 2.72 and 2 at 2.74 Å) and 2 Rb at 3.40 Å"}, "shortest_distances_of_other_pairs_Å": {"Ag–Pu": 3.58}, "lowest_mixture_of_other_formulas": [{"formula": "Rb2Ag2PuTe4", "space_group": "C2/m", "share_of_atoms": 0.5, "formation_energy_eV_per_atom": -0.946, "structure_is_from": "Alexandria"}, {"formula": "Pu2S3", "space_group": "Pnma", "share_of_atoms": 0.278, "formation_energy_eV_per_atom": -2.157, "structure_is_by_analogy": true}, {"formula": "RbAg3Te2", "space_group": "C2/m", "share_of_atoms": 0.111, "formation_energy_eV_per_atom": -0.451, "structure_is_from": "the Materials Project"}, {"formula": "Rb2Te5", "space_group": "C2/m", "share_of_atoms": 0.065, "formation_energy_eV_per_atom": -0.642, "structure_is_from": "the Materials Project"}, {"formula": "Rb2Te3", "space_group": "Pnma", "share_of_atoms": 0.046, "formation_energy_eV_per_atom": -0.872, "structure_is_from": "the Materials Project"}], "energy_above_that_mixture_meV_per_atom": 38}, "notes_on_the_results": {"notes": ["Through its 4 Te, Ag shares edges with 2 Ag and 2 Pu, and corners with 2 Ag (Ag–Te–Ag 97°) and 1 Pu. Through its 3 Te and 3 S, Pu shares edges with 2 Ag and 4 Pu, and a corner with 1 Ag. That count leaves out Rb.", "The formation energy is relative to bcc Rb, fcc Ag, distorted δ-Pu (not its usual form, antiferromagnetic in r²SCAN+rVV10, unlike the real metal), trigonal Te and orthorhombic S₈.", "The magnetic order is undecided, since the lowest states are too close to rank with confidence."]}, "run_times": {"relaxation_and_ground_state": ["The learned potential PET-OMat, first guess at the structure, which DFT may not use (12 atoms): 11 s on 4 vCPUs (AMD EPYC).", "r²SCAN+rVV10 single point (12 atoms, 24 k-points, spin-polarised): 2.9 min on 4 vCPUs (Intel Xeon).", "r²SCAN+rVV10 single point, 17 runs (spin-polarised): from 43 s (12 atoms, 144 k-points, light settings) to 12 min (48 atoms, 36 k-points, light settings) on 16 vCPUs, summing to 41 min.", "r²SCAN+rVV10 relaxation (12 atoms, 120 k-points, spin-polarised, 7 steps): 8.4 min on 16 vCPUs (Intel Xeon).", "r²SCAN+rVV10 single point with band energies (24 atoms, 120 k-points, bands at 116 k-points, spin-polarised): 5.6 min on 16 vCPUs (AMD EPYC).", "r²SCAN+rVV10 single point with density of states (24 atoms, 30 k-points, 240-point k-mesh for the density of states, spin-polarised): 4.3 min on 16 vCPUs (Intel Xeon).", "r²SCAN+rVV10+SOC single point with density of states (24 atoms, 30 k-points, 240-point k-mesh for the density of states): 46 min on 16 vCPUs (AMD EPYC).", "Together these used 28 vCPU-hours."]}}